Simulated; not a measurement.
{"subject": "A step of wet etching: the Si–H bond of SiH(SiH₃)₂–H, attacked in water by water, helped by ethylenediamine, with 3 further water molecules", "context": "The cluster is a free molecule that stands for one site of silicon, with no lattice to hold it. The etchant is met in amine etchants and strippers. Clusters and etchants are crossed systematically, so this needn't be a workable etch, and one step's rate isn't a film's etch rate.", "cluster_smiles": "[SiH3][SiH:1]([SiH3])[H:2]", "etchant_smiles": "[OH2:3].NCCN", "numbered_atoms": "1 is the centre, 2 leaves it, and 3 or an atom like it attacks. Protons on N, O, S and halogens are free to move, so the names are of the starting forms.", "total_charge": 0, "method": {"search": "A learned potential (OrbMol-v2), with a correction for the solvent that we fitted to DFT, searched at random for the complexes, intermediates and saddles, with protons passing directly or by way of the other molecules. It kept only paths on which the named etchant breaks the named bond, though a water may bind the centre too, and which leave the cluster's other bonds whole. So an attack by another of the molecules, on another bond or on a capping group may be faster. Most of that search ran on a quicker network that we taught to copy the potential, which then refined the lowest. All structures are closed shells, so no path by way of radicals, or of the solid's own electrons and holes, was searched.", "structures_and_vibrations": "B3LYP-D4 in PySCF, in a C-PCM continuum of water with SMD's radii (but at least 2 Å for metals), then converged the lowest candidates, followed each saddle downhill to both its ends by relaxations in short steps, and gave the vibrations, by differences of its forces. Its basis is def2-SVP on H to F, and def2-TZVP on heavier atoms without the main groups' f functions, with diffuse functions on N, chalcogens and halogens. Every structure, vibration and energy here is from DFT or beyond. ", "energies": "Final energies are single points by PySCF, in the def2-TZVPD basis with density fitting, in SMD's continuum of water at 25 °C, with SMD18's radii for Br and I and at least 2 Å for each metal. Elements past Kr have def2's scalar-relativistic core potentials, and there is no other relativity, no spin–orbit coupling and no counterpoise correction. The second continuum is C-PCM, with 1.2 times the van der Waals radii (1.32 Å for H, and at least 2.4 Å for metals) and no surface tensions. The values in a vacuum are on the same structures. There most ions with two or more negative charges don't bind their last electrons, which only the basis holds in. CCSD(T) is a composite estimate of its basis limit in a vacuum, with ωB97M-V's solvation energy added: Hartree–Fock in quadruple zeta, MP2's correlation extrapolated from triple and quadruple zeta (both by PySCF), and Psi4's DLPNO-CCSD(T) less its local MP2 in triple zeta, with its normal cut-offs, but for a tight one on pairs and looser ones on triples. The bases are jun-cc-pV(n+d)Z for H, B to F and Al to Cl, cc-pwCVnZ for the d block, and aug-cc-pwCVnZ less its highest diffuse shell for the heavier p block, with core potentials from Cu on. The d block's outer cores and the heavier p block's d shells are correlated, and other cores are frozen. On 14 small reactions of ours, the local approximation was 0.014 eV (0.6% of their mean size) from canonical CCSD(T) on average, and at most 0.04 eV (3%), and bound every complex a little too weakly.", "charges_and_bond_orders": "Charges, Wiberg's bond orders (both in intrinsic atomic orbitals) and frontier levels are ωB97M-V's in SMD. Atoms are numbered by their lines in that point's own structure, and angles are in degrees.", "free_energies": "A free energy adds to each method's energy the zero-point and thermal terms of a rigid rotor and harmonic oscillator, with Grimme's free-rotor entropy for soft modes, at 1 mol/L. Each state is the lowest arrangement that was found for it, with no symmetry number or entropy of conformers, so values are for one bond. Changes of conformer and of hydrogen bonds, the moves of protons away from an intermediate's centre or within the reactants' and products' complexes, and a metal's uptake of water are all taken to be fast.", "barriers_and_rates": "The barrier is the largest rise in free energy along the path, from the separate reactants, their complex, or any intermediate that is reached before that rise's top. B3LYP-D4, with estimated thermal terms, judges which minima off the path are so reached. But where such a minimum seemed deep enough to raise the barrier, and its way in lay within about 30 kJ/mol of that top, ωB97M-V at 25 °C settles it for all methods. Every method's barrier is along the path that is lowest by ωB97M-V, which needn't be its own lowest. Rates are Eyring's, with no tunnelling or recrossing. The continuum is that of pure water at 25 °C at every temperature, which is a rough stand-in for a hot or concentrated bath, and its own entropy is counted in the energy. Bringing molecules together costs a gas's entropy here, so a barrier from the separate reactants probably grows too fast with temperature, by roughly 15 kJ/mol in 100 K, and these rates give no reliable activation energy."}, "known_errors": "These calculations missed their check against measurements, in every method. On 31 measured rates of molecules in water, ωB97M-V's barriers are 13 kJ/mol (17%) off on average, which is over a hundredfold in rate. It orders 49 of 53 clearly different pairs of molecules' rates rightly, but its differences are about as far off as the measured ones are large. Against 19 etch rates of Si, Ge and their compounds, each taken as one site's barrier, it's 27 kJ/mol (30%) off, and orders only 16 of 21 clear pairs rightly, so it doesn't predict selectivities. Its 22 activation energies are 30 kJ/mol (51%) too low on average. No molecule tested an oxidation, fluoride's attack on Si, or any bond of Si or Ge but Si–O, and nothing tested HfO₂, ZrO₂, a low-k film or any III–V compound but AlN. For Si–Si and Si–H bonds, ωB97M-V's barriers are 4 kJ/mol (5%) off on average against five etch rates of silicon, in baths with no oxidant. Water's own path also runs in such a bath, so a barrier above water's doesn't mean that this etchant slows the step. In our own tests, three new searches in place of the one, with an earlier and less thorough way of following them up, moved 102 barriers by 4 kJ/mol (6%) on average, 13 of them by over 10, and by at most 26. Converging and vibrating the structures again in a triple-zeta basis on every atom moved 21 smaller cases' barriers by 1.2 kJ/mol (1.4%) on average, and by at most 4. The forces leave out the grid's response. Adding it, on a finer grid, moved 34 structures' free energies by 0.3 kJ/mol on average (0.4% of a typical barrier), and by at most 3.", "separate_reactants": {"about": "The zero of every level is the cluster alone at 1 mol/L, and the etchant together with its waters at 1 mol/L, each in the continuum.", "cluster": {"centre": "Si2", "centre's_charge": 0.2, "centre's_neighbours": [{"atoms": "Si2–H7", "group": "H, which leaves", "length_ang": 1.489, "bond_order": 0.96, "charge": -0.11}, {"atoms": "Si2–Si1", "group": "SiH₃", "length_ang": 2.347, "bond_order": 1.01, "charge": 0.4, "angle_from_the_leaving_atom": 110}, {"atoms": "Si2–Si3", "group": "SiH₃", "length_ang": 2.348, "bond_order": 1.01, "charge": 0.4, "angle_from_the_leaving_atom": 110}, {"atoms": "Si2–H8", "group": "H", "length_ang": 1.489, "bond_order": 0.96, "charge": -0.11, "angle_from_the_leaving_atom": 108}], "highest_filled_eV": -9.796, "lowest_empty_eV": 1.121}, "etchant_with_its_waters": {"molecules": "C₂H₈N₂ + 4 H₂O", "highest_filled_eV": -9.673}}, "mechanism": "associative: the centre takes a new group, and the bond breaks afterwards", "lowest_path_found": [{"point": "the reactants' complex", "molecules": "C₂H₈N₂ + Si₃H₈ + 4 H₂O", "free_energy_at_25_C_kJ_per_mol": {"ωB97M-V": 28.2, "PBE0-D3(BJ)": 28.3, "r²SCAN-D4": 29.4, "LC-ωPBE-D3(BJ)": 28.6, "ωB97M-V in C-PCM": 34.6}, "energy_without_thermal_terms_by_ωB97M-V_kJ_per_mol": -24.3, "centre": "Si2", "centre's_charge": 0.19, "centre's_neighbours": [{"atoms": "Si2–H4", "group": "H, which leaves", "length_ang": 1.489, "bond_order": 0.96, "charge": -0.11}, {"atoms": "Si2–Si1", "group": "SiH₃", "length_ang": 2.348, "bond_order": 1.01, "charge": 0.4, "angle_from_the_leaving_atom": 110}, {"atoms": "Si2–Si3", "group": "SiH₃", "length_ang": 2.35, "bond_order": 1.01, "charge": 0.4, "angle_from_the_leaving_atom": 109}, {"atoms": "Si2–H16", "group": "H", "length_ang": 1.49, "bond_order": 0.96, "charge": -0.11, "angle_from_the_leaving_atom": 108}]}, {"point": "saddle 1", "what": "Between the two ends of its descents, Si2–O11 forms.", "unstable_mode_per_cm": "97i", "that_mode_mostly_changes": ["Si2–O11"], "free_energy_at_25_C_kJ_per_mol": {"ωB97M-V": 66.5, "PBE0-D3(BJ)": 64.8, "r²SCAN-D4": 64.2, "LC-ωPBE-D3(BJ)": 66.5, "ωB97M-V in C-PCM": 64.7}, "energy_without_thermal_terms_by_ωB97M-V_kJ_per_mol": 10.4, "centre": "Si2", "centre's_charge": 0.3, "centre's_neighbours": [{"atoms": "Si2–H4", "group": "H, which leaves", "length_ang": 1.488, "bond_order": 0.93, "charge": -0.14}, {"atoms": "Si2–Si1", "group": "SiH₃", "length_ang": 2.343, "bond_order": 0.99, "charge": 0.37, "angle_from_the_leaving_atom": 119}, {"atoms": "Si2–Si3", "group": "SiH₃", "length_ang": 2.34, "bond_order": 0.99, "charge": 0.38, "angle_from_the_leaving_atom": 119}, {"atoms": "Si2–O11", "group": "OH", "length_ang": 2.215, "bond_order": 0.2, "charge": -0.9, "hydrogen_bonds_accepted": 2, "angle_from_the_leaving_atom": 79}, {"atoms": "Si2–H16", "group": "H", "length_ang": 1.541, "bond_order": 0.82, "charge": -0.24, "angle_from_the_leaving_atom": 97}]}, {"point": "intermediate 1", "what": "an adduct", "molecules": "Si₃H₉O⁻ + C₂H₉N₂⁺ + 3 H₂O", "free_energy_at_25_C_kJ_per_mol": {"ωB97M-V": 58.4, "PBE0-D3(BJ)": 55.5, "r²SCAN-D4": 56.7, "LC-ωPBE-D3(BJ)": 59.5, "ωB97M-V in C-PCM": 56.2}, "energy_without_thermal_terms_by_ωB97M-V_kJ_per_mol": 1.8, "centre": "Si2", "centre's_charge": 0.4, "centre's_neighbours": [{"atoms": "Si2–H4", "group": "H, which leaves", "length_ang": 1.497, "bond_order": 0.9, "charge": -0.17}, {"atoms": "Si2–Si1", "group": "SiH₃", "length_ang": 2.348, "bond_order": 0.97, "charge": 0.33, "angle_from_the_leaving_atom": 121}, {"atoms": "Si2–Si3", "group": "SiH₃", "length_ang": 2.348, "bond_order": 0.96, "charge": 0.34, "angle_from_the_leaving_atom": 121}, {"atoms": "Si2–O11", "group": "OH", "length_ang": 1.906, "bond_order": 0.35, "charge": -0.89, "hydrogen_bonds_accepted": 2, "angle_from_the_leaving_atom": 85}, {"atoms": "Si2–H16", "group": "H", "length_ang": 1.594, "bond_order": 0.73, "charge": -0.29, "angle_from_the_leaving_atom": 92}], "imaginary_modes_counted_as_real_per_cm": ["8i"]}, {"point": "saddle 2", "what": "Between the two ends of its descents, Si2–H4 breaks and H33 moves from N9 to H4.", "unstable_mode_per_cm": "1141i", "that_mode_mostly_changes": ["N9–H33", "H4–H33"], "free_energy_at_25_C_kJ_per_mol": {"ωB97M-V": 85.2, "PBE0-D3(BJ)": 72.8, "r²SCAN-D4": 67.9, "LC-ωPBE-D3(BJ)": 82.1, "ωB97M-V in C-PCM": 83.8}, "energy_without_thermal_terms_by_ωB97M-V_kJ_per_mol": 41.2, "centre": "Si2", "centre's_charge": 0.59, "centre's_neighbours": [{"atoms": "Si2–H4", "group": "H₂, which leaves", "length_ang": 1.982, "bond_order": 0.23, "charge": -0.28}, {"atoms": "Si2–Si1", "group": "SiH₃", "length_ang": 2.338, "bond_order": 0.96, "charge": 0.36, "angle_from_the_leaving_atom": 73}, {"atoms": "Si2–Si3", "group": "SiH₃", "length_ang": 2.338, "bond_order": 0.96, "charge": 0.34, "angle_from_the_leaving_atom": 74}, {"atoms": "Si2–O11", "group": "OH", "length_ang": 1.735, "bond_order": 0.59, "charge": -0.9, "hydrogen_bonds_accepted": 1, "angle_from_the_leaving_atom": 178}, {"atoms": "Si2–H16", "group": "H", "length_ang": 1.481, "bond_order": 0.92, "charge": -0.15, "angle_from_the_leaving_atom": 82}], "other_changing_bonds": [{"atoms": "H4–H33", "length_ang": 1.013, "bond_order": 0.43}, {"atoms": "N9–H33", "length_ang": 1.328, "bond_order": 0.42}]}, {"point": "the products' complex", "molecules": "Si₃H₇O⁻ + C₂H₉N₂⁺ + H₂ + 3 H₂O", "free_energy_at_25_C_kJ_per_mol": {"ωB97M-V": -33.6, "PBE0-D3(BJ)": -33.0, "r²SCAN-D4": -41.6, "LC-ωPBE-D3(BJ)": -34.8, "ωB97M-V in C-PCM": -32.8}, "energy_without_thermal_terms_by_ωB97M-V_kJ_per_mol": -63.4, "centre": "Si2", "centre's_charge": 0.72, "centre's_neighbours": [{"atoms": "Si2–H4", "group": "H₂, which leaves", "length_ang": 4.146, "bond_order": 0, "charge": -0.0}, {"atoms": "Si2–Si1", "group": "SiH₃", "length_ang": 2.362, "bond_order": 0.94, "charge": 0.31}, {"atoms": "Si2–Si3", "group": "SiH₃", "length_ang": 2.362, "bond_order": 0.94, "charge": 0.31}, {"atoms": "Si2–O5", "group": "O", "length_ang": 1.619, "bond_order": 0.89, "charge": -1.02, "hydrogen_bonds_accepted": 3}, {"atoms": "Si2–H16", "group": "H", "length_ang": 1.501, "bond_order": 0.88, "charge": -0.18}]}], "barrier": {"at_25_C_kJ_per_mol": {"ωB97M-V": 85.2, "PBE0-D3(BJ)": 72.8, "r²SCAN-D4": 67.9, "LC-ωPBE-D3(BJ)": 82.1, "ωB97M-V in C-PCM": 83.8}, "range_over_the_methods_kJ_per_mol": 17.3, "that_range_as_percent_of_ωB97M-V's_barrier": 20, "by_ωB97M-V_it_runs": "from the separate reactants to saddle 2", "its_parts_by_ωB97M-V_kJ_per_mol": {"energy_in_a_vacuum": 63.6, "the_continuum": -22.3, "zero_point_energy": -5.8, "thermal_enthalpy": 0.4, "minus_T_times_entropy": 49.4}, "the_same_rise_by_the_structures'_B3LYP-D4_kJ_per_mol": 87.8}, "rates": [{"celsius": 25, "barrier_by_ωB97M-V_kJ_per_mol": 85.2, "log10_of_the_rate_per_second_with_1_mol_per_L_of_etchant": {"ωB97M-V": -2.1, "PBE0-D3(BJ)": 0.0, "r²SCAN-D4": 0.9, "LC-ωPBE-D3(BJ)": -1.6, "ωB97M-V in C-PCM": -1.9}, "log10_of_the_dilute_rate_constant_from_the_separate_reactants_by_ωB97M-V_L_per_mol_s": -2.1}, {"celsius": 80, "barrier_by_ωB97M-V_kJ_per_mol": 94.7, "log10_of_the_rate_per_second_with_1_mol_per_L_of_etchant": {"ωB97M-V": -1.1, "PBE0-D3(BJ)": 0.7, "r²SCAN-D4": 1.4, "LC-ωPBE-D3(BJ)": -0.7, "ωB97M-V in C-PCM": -0.9}}], "net_reaction": {"about": "That bond's reaction with the neutral reagent, between separate molecules in the continuum with no explicit water, each at 1 mol/L but for water, which is pure. Against eight measured equilibria, ωB97M-V's net reactions are 28 kJ/mol (109%) too favourable for the four in which HF replaces a borate's OH, and 6 (47%) off on average for the rest.", "smiles": "O + [SiH3][SiH2][SiH3] >> O[SiH]([SiH3])[SiH3] + [H][H]", "free_energy_at_25_C_kJ_per_mol": {"ωB97M-V": -41.3, "PBE0-D3(BJ)": -34.7, "r²SCAN-D4": -45.9, "LC-ωPBE-D3(BJ)": -37.4, "CCSD(T)": -39.3, "ωB97M-V in C-PCM": -48.6}, "energy_without_thermal_terms_by_ωB97M-V_kJ_per_mol": -28.4}, "starts_in_the_search": 9026, "series": ["Si–H, with H or SiH₃ on the centre, in which what changes is the number of SiH₃ groups on the centre", "MH–H with two M′H₃ groups, in which what changes is the elements M and M′", "SiH(SiH₃)₂–H with each etchant"], "structures_ang": {"the separate cluster": ["Si 0.111 -1.782 0.814", "Si -0.860 0.305 0.353", "Si 0.521 1.559 -1.073", "H 0.327 -2.533 -0.451", "H 1.427 -1.596 1.481", "H -0.759 -2.597 1.703", "H -2.189 0.105 -0.289", "H -1.071 1.049 1.626", "H -0.070 2.893 -1.359", "H 0.709 0.839 -2.360", "H 1.854 1.757 -0.445"], "the reactants' complex": ["Si 1.981 2.060 -1.482", "Si 3.124 0.012 -1.390", "Si 1.971 -1.714 -2.491", "H 3.360 -0.376 0.028", "O -2.449 -1.610 1.049", "N -0.861 2.117 1.837", "C -0.355 1.105 2.779", "C 0.639 0.153 2.126", "N 0.053 -0.628 1.029", "O -2.756 1.089 0.124", "O -1.554 0.107 -2.211", "O -2.157 -2.586 -1.498", "H 2.770 3.127 -0.809", "H 1.773 2.453 -2.901", "H 0.658 1.963 -0.819", "H 4.454 0.189 -2.038", "H 2.879 -2.869 -2.734", "H 0.827 -2.186 -1.670", "H 1.454 -1.242 -3.802", "H -2.293 -2.347 -0.548", "H -2.676 -2.125 1.837", "H -2.884 0.191 0.489", "H -0.081 2.625 1.412", "H 0.146 1.566 3.651", "H -1.216 0.534 3.163", "H 1.522 0.730 1.788", "H 0.994 -0.550 2.895", "H 0.701 -1.360 0.738", "H -1.489 -1.291 1.175", "H -1.408 2.816 2.343", "H -2.034 1.478 0.708", "H -0.098 -0.039 0.208", "H -1.951 0.534 -1.417", "H -1.322 -3.080 -1.510", "H -1.722 -0.848 -2.059"], "saddle 1": ["Si -1.580 2.373 0.378", "Si -0.698 1.692 -1.683", "Si 0.974 3.051 -2.596", "H -0.722 0.249 -2.046", "O 1.921 -2.847 -1.544", "N 0.219 -1.493 0.378", "C 0.561 -1.778 1.794", "C -0.231 -0.917 2.768", "N -1.652 -1.293 2.810", "O -2.755 -1.658 0.326", "O 0.993 0.920 -0.479", "O 2.853 -0.313 -1.824", "H -0.540 2.912 1.300", "H -2.241 1.244 1.092", "H -2.615 3.438 0.224", "H -1.884 2.127 -2.566", "H 0.456 4.095 -3.531", "H 1.963 2.246 -3.369", "H 1.738 3.770 -1.538", "H 0.743 -2.116 -0.268", "H 2.288 -1.948 -1.754", "H 0.494 -0.489 0.105", "H -0.790 -1.617 0.191", "H 0.384 -2.847 1.988", "H 1.636 -1.584 1.916", "H 0.252 -1.002 3.757", "H -0.159 0.139 2.465", "H -1.761 -2.189 3.292", "H -2.176 -0.610 3.361", "H -2.444 -1.473 1.266", "H -3.049 -0.799 -0.013", "H 1.355 1.543 0.169", "H 2.148 0.217 -1.315", "H 1.443 -3.118 -2.342", "H 2.876 0.077 -2.710"], "intermediate 1": ["Si -1.750 2.263 0.254", "Si -0.412 1.611 -1.562", "Si 0.919 3.268 -2.561", "H -0.511 0.236 -2.145", "O 2.012 -2.935 -1.400", "N 0.269 -1.583 0.444", "C 0.577 -1.832 1.876", "C -0.171 -0.885 2.804", "N -1.617 -1.158 2.831", "O -2.675 -1.638 0.353", "O 0.997 0.888 -0.502", "O 2.857 -0.387 -1.929", "H -1.161 2.175 1.624", "H -3.005 1.449 0.298", "H -2.194 3.678 0.073", "H -1.598 2.134 -2.490", "H 0.220 4.587 -2.506", "H 1.124 2.977 -4.013", "H 2.285 3.489 -1.994", "H 0.807 -2.219 -0.180", "H 2.344 -2.048 -1.693", "H 0.538 -0.600 0.158", "H -0.740 -1.701 0.238", "H 0.333 -2.880 2.103", "H 1.660 -1.698 2.005", "H 0.287 -0.969 3.805", "H -0.021 0.152 2.466", "H -1.800 -2.014 3.360", "H -2.102 -0.408 3.328", "H -2.383 -1.402 1.288", "H -2.989 -0.804 -0.029", "H 1.380 1.511 0.134", "H 2.180 0.140 -1.413", "H 1.574 -3.310 -2.179", "H 2.766 -0.089 -2.846"], "saddle 2": ["Si 2.227 2.186 -1.566", "Si 1.773 0.088 -0.641", "Si 2.640 -0.229 1.507", "H 0.884 1.437 0.507", "O 0.147 -3.423 1.100", "N -2.812 -0.113 -0.853", "C -2.257 1.243 -1.001", "C -2.249 2.010 0.315", "N -1.318 1.429 1.302", "O 1.476 -3.654 -1.341", "O 2.513 -1.091 -1.675", "O -1.861 -1.590 1.220", "H 2.887 3.065 -0.561", "H 3.125 2.152 -2.762", "H 0.972 2.861 -2.001", "H 0.380 -0.385 -0.809", "H 3.270 1.025 2.007", "H 3.678 -1.301 1.600", "H 1.561 -0.601 2.465", "H -0.573 -2.742 1.126", "H 0.745 -3.183 1.823", "H -2.702 -0.628 -1.729", "H -2.214 -1.097 0.406", "H -2.825 1.843 -1.734", "H -1.229 1.154 -1.382", "H -3.269 2.053 0.734", "H -1.927 3.044 0.122", "H -1.558 0.459 1.542", "H -1.316 1.971 2.170", "H 1.007 -3.564 -0.481", "H 3.480 -1.059 -1.743", "H 1.876 -2.769 -1.491", "H -0.069 1.426 0.853", "H -3.821 -0.058 -0.687", "H -2.643 -1.959 1.657"], "the products' complex": ["Si 2.368 -2.212 0.048", "Si 1.254 -0.954 1.708", "Si 2.587 0.952 2.122", "H -1.021 -3.307 -0.836", "O -0.270 -0.564 1.323", "N -0.151 2.287 -2.169", "C 0.511 0.980 -2.048", "C -0.467 -0.176 -2.202", "N -1.417 -0.271 -1.061", "O -2.326 -2.052 2.114", "O -1.121 1.859 1.944", "O -2.351 2.472 -0.484", "H 3.708 -2.649 0.536", "H 2.587 -1.426 -1.199", "H 1.611 -3.438 -0.336", "H 1.332 -1.791 2.952", "H 2.131 1.726 3.312", "H 4.010 0.572 2.361", "H 2.567 1.884 0.959", "H -1.977 0.595 -0.952", "H -0.804 0.925 1.752", "H 0.520 3.033 -1.976", "H -1.540 -1.494 1.844", "H 1.305 0.837 -2.802", "H 0.995 0.926 -1.061", "H 0.083 -1.125 -2.249", "H -1.051 -0.074 -3.129", "H -0.906 -0.424 -0.127", "H -2.068 -1.052 -1.192", "H -2.691 -1.603 2.890", "H -0.466 2.432 -3.132", "H -1.676 1.784 2.734", "H -1.743 -3.501 -0.979", "H -1.549 2.521 -1.081", "H -1.975 2.328 0.415"]}, "run_times": ["search by a learned potential (OrbMol-v2) plus a model of solvation (35 atoms): 930 s on 32 vCPUs (AMD EPYC).", "convergence of saddles, with the descents to their ends, by B3LYP-D4 in C-PCM water, in PySCF, 2 runs (35 atoms): 1,061 to 1,085 s each on 16 vCPUs (AMD EPYC).", "relaxation of the lowest candidates by B3LYP-D4 in C-PCM water, in PySCF, 3 runs (35 atoms): 562 to 851 s each on 16 vCPUs (AMD EPYC, Intel Xeon).", "vibrations by B3LYP-D4 in C-PCM water, in PySCF, 5 runs (35 atoms): 725 to 1,039 s each on 32 vCPUs (AMD EPYC, Intel Xeon).", "search by a learned potential (OrbMol-v2) plus a model of solvation, 3 runs (11 to 24 atoms): 17 to 1,442 s each on 16 vCPUs (AMD EPYC).", "relaxation of the lowest candidates by B3LYP-D4 in C-PCM water, in PySCF, 4 runs (2 to 12 atoms): 12 to 125 s each on 4 vCPUs (AMD EPYC).", "vibrations by B3LYP-D4 in C-PCM water, in PySCF, 4 runs (2 to 12 atoms): 4 to 205 s each on 4 vCPUs (AMD EPYC).", "relaxation of the lowest candidates by B3LYP-D4 in C-PCM water, in PySCF (24 atoms): 288 s on 8 vCPUs (Intel Xeon).", "vibrations by B3LYP-D4 in C-PCM water, in PySCF (24 atoms): 399 s on 16 vCPUs (AMD EPYC).", "search by a learned potential (OrbMol-v2) plus a model of solvation, 2 runs (2 to 3 atoms): 10 to 13 s each on 4 vCPUs (AMD EPYC).", "def2-TZVPD single points in PySCF, in four functionals in SMD water, and in ωB97M-V also in C-PCM and a vacuum, 5 runs (35 atoms): 594 to 807 s each on 8 vCPUs (AMD EPYC, Intel Xeon).", "def2-TZVPD single points in PySCF, in four functionals in SMD water, and in ωB97M-V also in C-PCM and a vacuum, 5 runs (2 to 24 atoms): 5 to 461 s each on 4 vCPUs (AMD EPYC)."]}